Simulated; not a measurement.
{"formula": "MgTiO3", "space_group": "R-3", "property": "point defect", "of": {"defect": "Al on Mg's site"}, "method": {"name": "HSE06 supercell at one k-point, with the atoms held where r²SCAN left them after a search in PBEsol, and corrected for its size", "program": "VASP 6.6.1, with our DFT code for the band gap and the permittivities, and pydefect 0.10.1 for the correction", "known_error": "Twenty donors' levels were 0.13 eV from measured ones on average, but the eight deeper than 0.1 eV were 0.3 off and the worst 1.2."}, "notes": ["Charges from +1 to −1 were calculated, in a supercell of 80 atoms whose images lie 10.1 Å apart. There, at one mean-value k-point, away from Γ, VASP relaxed eight defect structures with PBEsol, and then, with r²SCAN, the best at each charge that the defect held. A relaxation stops, often at its first step in the second functional, once it is predicted to gain under 4 meV more in the first or 8 meV in the second, and that gain is counted. One that runs out of steps may have up to 50 meV left. The size correction (after Kumagai and Oba) uses a static permittivity of 12 to 21 by axis.", "Only the nearest neighbours are listed, so longer bonds may be left out.", "In such a compound of Ti, HSE06's gap may be too wide as well as too narrow, and the levels' depths err with it.", "The remaining notes are on the crystal's structure and ground state.", "In a wide-gap oxide of Ti, V, Nb, Ta, Mo or W, the gap in r²SCAN is typically 0 to 15% below the measured edge of absorption, by our tests."], "values": {"host_band_gap_eV": 5.31, "stable_charges": [1, 0], "further_charges_may_be_stable": true, "transition_levels": [{"charges": "+1/0", "above_valence_band_eV": 4.43, "below_conduction_band_eV": 0.88}]}, "structure": {"cell": {"a": 5.054, "c": 13.879}, "sites": [["Mg", "6c", 0, 0, 0.1454], ["Ti", "6c", 0, 0, 0.356], ["O", "18f", 0.0177, 0.3717, 0.92]], "relaxed_in": "r²SCAN", "starting_structure": "a measured one from the Crystallography Open Database"}, "ground_state": {"method": "r²SCAN", "program": "our DFT code", "energy_above_hull_meV_per_atom": 0, "magnetic_order": "none"}, "notes_on_the_results": {"notes": ["VASP then ran HSE06 on two of the defect's structures and on the perfect cell, with the atoms held. Those are the states that were stable in r²SCAN or might become so, and the hybrid hasn't tested any other charge. The valence-band top is the perfect cell's highest level, moved by r²SCAN's step from its k-point to the true top, and the gap of 5.3 eV is HSE06's by our DFT code.", "As the Fermi level rises through the gap, the defect's charge goes from +1 to 0. (+1/0) lies 4.43 eV above the valence-band top and 0.88 eV below the conduction-band bottom. No negative state was found to be stable in the gap (but no starting structure put a second electron into the first one's distortion).", "Counting from the valence-band top, the study from r²SCAN's energies, in the same gap, has (+1/0) at 4.34 eV. That study's energy at a charge of 0 isn't plain r²SCAN's, whose self-interaction tends to spread a carrier. The trapped electron's energy is taken from its orbital, as calculated in the same structure without that carrier.", "At a charge of +1, it has 6 O at 1.91 to 2.01 Å, where Mg had 6 O at 2.05 to 2.15 Å. At a charge of 0, with one unpaired electron and 69% of the atoms' spin on one Ti, it has 6 O at 1.87 to 2.04 Å, where Mg had 6 O at 2.05 to 2.15 Å.", "With self-interaction taken out, the study in r²SCAN traps an electron 0.97 eV from the conduction-band bottom, at a charge of 0. Methods can differ by half an eV or more on such a carrier, even on one structure."]}, "run_times": {"this_property": ["Our DFT code, r²SCAN single point (10 atoms, 98 k-points): 4 s on 4 vCPUs (AMD EPYC).", "Our DFT code, HSE06 single point with band energies (10 atoms, 4×4×4 k-mesh, bands at 4 k-points): 26 s on 16 vCPUs (AMD EPYC).", "Our DFT code, r²SCAN single point with band energies (10 atoms, 6×6×6 k-mesh, bands at 4 k-points): 7 s on 4 vCPUs (AMD EPYC).", "Our DFT code, r²SCAN DFPT Γ-point phonons, permittivity and Born charges with their ground state (10 atoms, 98 k-points, 98-point k-mesh for the density and further k-points of its own for the field's response): 7 s on 16 vCPUs (AMD EPYC).", "pydefect, finite-size charge corrections, 15 runs: 1 to 3 s each on 4 vCPUs, summing to 35 s.", "Its runs, timed or not, include those on the perfect crystal, and the semilocal search for the defect's structures."]}}